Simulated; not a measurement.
{"formula": "Sr2PtAu", "space_group": "P2_1/m", "property": "Bader charges", "method": {"name": "r²SCAN, with Bader's analysis of the density", "program": "our DFT code", "known_error": "In our tests on over 100 crystals, our DFT code's and VASP's mean charges of an element differed by 0.01 e in the median, and by about 0.3 e at most, in perchlorates, where our DFT code's match a calculation with all the electrons."}, "notes": ["A Bader charge is not an oxidation state: in a salt it's usually smaller, and in an alloy it also counts how the atoms share the space.", "Our own script averages the atoms' charges, and gives any maximum of the density on a bond between two like atoms of a non-metal or metalloid to those atoms.", "Electrons between the atoms, as in an electride, count as an atom's unless the density has a maximum there.", "The values leave out spin–orbit coupling."], "structure": {"cell": {"a": 6.099, "b": 4.587, "c": 8.485, "beta": 110.61}, "sites": [["Sr", "2e", 0.216, 0.25, 0.4351], ["Sr", "2e", 0.2272, 0.25, 0.9252], ["Pt", "2e", 0.6463, 0.25, 0.2871], ["Au", "2e", 0.6567, 0.25, 0.7879]], "relaxed_in": "r²SCAN", "starting_structure": "a calculated one from the Alexandria database"}, "values": {"mean_charges_e": {"Sr": 1.36, "Pt": -1.55, "Au": -1.18}, "mean_basin_volumes_Å3": {"Sr": 20.1, "Pt": 36.1, "Au": 34.8}}, "ground_state": {"method": "r²SCAN", "program": "our DFT code", "energy_above_hull_meV_per_atom": 0, "magnetic_order": "none"}, "run_times": {"this_property": ["Our DFT code, r²SCAN single point with Bader charges (8 atoms, 384 k-points): 12 s on 16 vCPUs (AMD EPYC)."]}}